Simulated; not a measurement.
{"formula": "Sc4RhPt2Zn", "space_group": "R-3m", "property": "optical response and colour of a metal", "method": {"name": "r²SCAN", "program": "dft", "known_error": "In our tests on 21 metals, its reflectance near 633 nm missed the measured one by 4 percentage points in the median, but by 19 to 28 in copper, TiN and AuAl₂, and in an earlier test by 38 in VN."}, "notes": ["The spectrum is that of independent particles, without local fields or spin–orbit coupling. The free electrons' damping isn't calculated, but taken as 0.1 eV. The transitions between bands are smeared by 0.1 eV, and their lifetimes, which would smooth peaks and dips, are left out.", "A reflectance is a flat surface's at normal incidence, and the colour is that of its mirror reflection in daylight. They and ε are means over polarisations. The film is free-standing and has that mean ε, and the sunlight is AM1.5G. The sphere is far smaller than the wavelength, and a value for a range is a mean over photon energy. The dip is the lowest clear local minimum from 390 to 750 nm, and its place is only rough.", "The lowest plasmon is taken as the first energy at which ε₁ rises through zero with an ε₂ under 2, or under 5 if that zero is sharp. The strongest peak of energy loss can lie far higher. Over 8 eV ε₁ often grazes zero, so the plasmon can be many eV wide, and another zero could have counted. Its energy hasn't been tested against measurement."], "values": {"unscreened_plasma_energy_of_free_electrons_eV": 4.68, "least_unscreened_plasma_energy_over_polarisations_eV": 4.5, "polarisation_of_plasmon_and_onset": "none, as they are those of the mean ε", "lowest_plasmon_eV": 12.52, "interband_onset_eV": null, "reflectance_percent": {"450 nm": 27, "550 nm": 39, "633 nm": 53, "650 nm": 56}, "permittivity_at_633_nm": {"ε1": -4.4, "ε2": 7.8}, "dip_in_reflectance": {"wavelength_nm": 430, "reflectance_percent": 26}, "interband_ε2": {"0.5 eV": 92, "0.75 eV": 54, "1 eV": 30, "1.25 eV": 17, "1.5 eV": 10, "2 eV": 7.3, "3 eV": 6.2, "5 eV": 12}, "plasmonic_quality_−ε1/ε2_at_633_nm": 0.56, "colour_CIELAB": {"L*": 70, "a*": 6, "b*": 17, "C*": 18}, "sunlight_absorbed_by_an_opaque_piece_percent": 40, "daylight_through_a_10_nm_film_percent": 50, "width_of_hyperbolic_range_eV": 0.0, "absorption_of_a_small_sphere_in_water_um2_per_um3": {"400 to 700 nm": 26, "700 to 1350 nm": 6.2}, "mean_interband_ε2_from_800_to_2500_nm": 35}, "structure": {"cell": {"a": 4.623, "c": 22.758}, "sites": [["Sc", "6c", 0, 0, 0.1227], ["Sc", "6c", 0, 0, 0.3731], ["Rh", "3a", 0, 0, 0], ["Pt", "6c", 0, 0, 0.2499], ["Zn", "3b", 0, 0, 0.5]], "relaxed_in": "r²SCAN", "starting_structure": "a calculated one from the Alexandria database"}, "ground_state": {"method": "r²SCAN", "program": "dft", "energy_above_hull_meV_per_atom": 9, "magnetic_order": "none"}, "notes_on_the_results": {"notes": ["The free electrons' plasma energy is 4.68 eV (4.8 across c and 4.5 along c). The mean ε₁ first rises through zero at 2.38 eV, but with an ε₂ of 6.8 that is too damped to count as a plasmon. The lowest zero that is sharp, or has little loss, is the plasmon at 12.52 eV.", "Up to 8 eV, the mean ε₂ of the transitions between bands has a local peak of 15 at 4.2 eV. It is already over 1 at 0.3 eV, the lowest energy that is looked at, so no onset is given. A clear window, in which it stays under 1 just above the plasmon, is looked for only where the plasmon lies under 5 eV.", "Between 0.5 and 5 eV, a small sphere of it in water absorbs with its most prominent peak at 2.15 eV, where its cross-section for each volume is 31 μm² per μm³ and ε is −1.8 + 6.6i for the polarisation that absorbs most. By 5 eV that cross-section has risen further, to 44. The sphere's plasmon needs ε₁ near −3.5 and a small ε₂.", "From 2.34 eV to 2.55 eV, ε₁ is negative for one polarisation and positive for another. But to count as hyperbolic it has to be larger in size than ε₂ in both, and no such range is 0.05 eV wide. Within that stretch it comes nearest at 2.42 eV, where ε is 0.61 + 6.6i across c and −0.64 + 7.2i along c."]}, "run_times": {"this_property": ["r²SCAN single point with independent-particle optics (8 atoms, 500 k-points, 133 bands, k·p interpolation between the k-points): 85 s on 4 vCPUs (AMD EPYC)."]}}